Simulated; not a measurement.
{"material": "V(110) on Mo₂N(100) (anti-anatase structure)", "family": "metal films on ceramics with which they would react", "design": {"metal": "V(110)", "substrate": "Mo2N(100)"}, "interface": "V(110) on Mo₂N(100) (anti-anatase structure)", "metal_structure": "bcc", "model": "A clean film on a clean face, at 0 K. It is strained to a common cell with at least six of its atoms to a layer, and never to a smaller one or a multiple of that, even where the two lattices match, so it usually meets the face at many different sites. The work of adhesion is the work to part them, or twice the metal's surface energy if that is less. The contact angle follows from it by the Young–Dupré equation.", "method": "r²SCAN+rVV10 with PAW at 450 eV, in the DFT code. The learned potential PET-MAD searched for the face's reconstruction and the film's placing, and DFT relaxed the lowest that it found, with the ceramic's lower half held and the film's outer layers rigid. There is no dipole correction. Each material's crystal and surface energy, and an insulator's band edges, were calculated once beforehand, and aren't among this design's timed runs.", "check_against_measurements": {"summary": "This method failed its check. On 45 pairs that would react, changes in the work of adhesion were 1.3 J/m² from those of liquid drops, mostly read at second hand, where 0.45 was allowed and predicting none gives 0.94. Under half of the large changes had the right sign. The drops' works were divided by 0.78, for temperature. A real drop lies on the products of its reaction, while this film lies on the unreacted crystal. The angle was not scored, and the height and any barrier are unchecked.", "properties": {}}, "work_of_adhesion_J_per_m2": 4.9, "work_to_part_J_per_m2": 4.9, "work_to_part_before_sides_relax_J_per_m2": 5.86, "work_to_part_by_PET_MAD_J_per_m2": 4.39, "contact_angle_degrees": 47, "metal_surface_energy_J_per_m2": 2.92, "ceramic_surface_energy_mean_of_both_faces_J_per_m2": 2.39, "first_layer_above_highest_ceramic_atom_angstrom": 1.35, "first_layer_to_nearest_ceramic_atom": {"V–Mo": {"least_angstrom": 2.46, "mean_angstrom": 2.59}, "V–N": {"least_angstrom": 1.99, "mean_angstrom": 2.61}}, "in_the_top_angstrom_of_a_cell_of_the_bare_face": "2 N and 4 Mo", "area_angstrom2": 100.7, "film_principal_strains": [0.0093, -0.004], "angle_as_laid_between_film_shortest_in_plane_bond_and_face_shortest_repeat_degrees": 34.9, "k_mesh": [6, 1, 1], "crystals": ["Mo₂N is indexed in I41/amd, with a = 4.248 Å, c = 7.903 Å, as DFT relaxed it. It started from the Crystallography Open Database's entry 1541975, which PET-MAD relaxed first."], "structure_relaxed_by_PET_MAD": {"cell_angstrom": [[4.248, 0.0, 0.0], [0.0, 23.71, 0.0], [0.0, 0.0, 26.116]], "elements": ["Mo", "Mo", "Mo", "Mo", "Mo", "Mo", "Mo", "Mo", "Mo", "Mo", "Mo", "Mo", "N", "N", "N", "N", "N", "N", "Mo", "Mo", "Mo", "Mo", "Mo", "Mo", "Mo", "Mo", "Mo", "Mo", "Mo", "Mo", "N", "N", "N", "N", "N", "N", "Mo", "Mo", "Mo", "Mo", "Mo", "Mo", "Mo", "Mo", "Mo", "Mo", "Mo", "Mo", "N", "N", "N", "N", "N", "N", "Mo", "Mo", "Mo", "Mo", "Mo", "Mo", "Mo", "Mo", "Mo", "Mo", "Mo", "Mo", "N", "N", "N", "N", "N", "N", "V", "V", "V", "V", "V", "V", "V", "V", "V", "V", "V", "V", "V", "V", "V", "V", "V", "V", "V", "V", "V", "V", "V", "V", "V", "V", "V", "V", "V", "V", "V", "V", "V", "V", "V", "V", "V", "V", "V", "V", "V", "V", "V", "V", "V", "V", "V", "V", "V", "V", "V", "V", "V", "V", "V", "V", "V", "V", "V", "V", "V", "V", "V", "V"], "positions_angstrom": [[2.125, 7.918, 5.732], [2.125, 15.821, 5.732], [2.125, 0.014, 5.732], [2.125, 4.14, 5.71], [2.125, 12.043, 5.71], [2.125, 19.947, 5.71], [0.0, 1.969, 5.732], [0.0, 9.873, 5.732], [0.0, 17.776, 5.732], [0.001, 5.746, 5.711], [0.001, 13.65, 5.711], [0.001, 21.553, 5.711], [2.124, 2.104, 5.5], [2.124, 10.008, 5.5], [2.124, 17.911, 5.5], [0.001, 23.587, 5.5], [0.001, 7.781, 5.5], [0.001, 15.684, 5.5], [0.0, 3.841, 7.729], [0.0, 11.745, 7.729], [0.0, 19.648, 7.729], [0.0, 0.11, 7.729], [0.0, 8.014, 7.729], [0.0, 15.917, 7.729], [2.124, 6.038, 7.729], [2.124, 13.941, 7.729], [2.124, 21.845, 7.729], [2.124, 1.866, 7.729], [2.124, 9.769, 7.729], [2.124, 17.672, 7.729], [0.0, 5.928, 7.729], [0.0, 13.831, 7.729], [0.0, 21.734, 7.729], [2.124, 3.952, 7.729], [2.124, 11.855, 7.729], [2.124, 19.758, 7.729], [2.146, 7.72, 9.798], [2.089, 15.61, 9.932], [2.122, 23.546, 9.804], [2.104, 4.016, 9.901], [2.132, 11.986, 9.937], [2.132, 19.835, 9.886], [-0.032, 2.185, 9.935], [0.025, 10.07, 9.798], [-0.001, 17.958, 9.807], [0.007, 5.801, 9.943], [-0.019, 13.777, 9.902], [0.009, 21.667, 9.885], [2.09, 1.928, 9.877], [2.152, 9.859, 9.832], [2.125, 17.714, 9.827], [-0.002, 0.077, 9.827], [0.022, 7.929, 9.833], [-0.04, 15.862, 9.882], [-0.167, 3.954, 12.135], [0.053, 11.82, 11.965], [0.029, 19.599, 11.931], [-0.001, 0.037, 11.953], [0.048, 8.136, 11.95], [-0.069, 15.972, 12.008], [2.173, 5.986, 11.973], [1.951, 13.842, 12.136], [2.157, 21.916, 11.936], [2.055, 1.847, 12.0], [2.168, 9.663, 11.952], [2.118, 17.766, 11.953], [0.09, 6.032, 12.074], [-0.186, 13.968, 12.873], [0.046, 21.674, 12.025], [1.934, 3.839, 12.88], [2.221, 11.767, 12.068], [2.164, 19.839, 12.025], [6.619, 16.823, 14.264], [4.372, 18.291, 14.131], [6.448, 19.874, 14.009], [4.326, 21.646, 14.01], [6.5, 23.228, 14.131], [4.501, 24.694, 14.263], [6.777, 26.147, 14.376], [4.708, 27.437, 14.532], [6.69, 28.826, 14.384], [4.407, 30.289, 14.029], [6.488, 31.817, 14.096], [4.364, 33.41, 14.094], [6.535, 34.938, 14.025], [4.571, 36.402, 14.379], [6.834, 37.791, 14.526], [4.65, 15.371, 14.378], [2.459, 15.603, 16.464], [4.524, 17.089, 16.363], [2.344, 18.554, 16.299], [4.432, 20.018, 16.241], [2.31, 21.498, 16.242], [4.47, 22.963, 16.299], [2.403, 24.428, 16.363], [4.583, 25.914, 16.465], [2.477, 27.452, 16.479], [4.55, 28.996, 16.426], [2.365, 30.463, 16.334], [4.452, 31.88, 16.258], [2.328, 33.348, 16.258], [4.489, 34.766, 16.334], [2.428, 36.232, 16.426], [4.602, 37.774, 16.478], [6.637, 17.054, 18.512], [4.513, 18.536, 18.512], [6.637, 20.018, 18.512], [4.513, 21.5, 18.512], [6.637, 22.981, 18.512], [4.513, 24.463, 18.512], [6.637, 25.945, 18.512], [4.513, 27.427, 18.512], [6.637, 28.909, 18.512], [4.513, 30.391, 18.512], [6.637, 31.873, 18.512], [4.513, 33.355, 18.512], [6.637, 34.836, 18.512], [4.513, 36.318, 18.512], [6.637, 37.8, 18.512], [4.513, 15.572, 18.512], [2.39, 15.572, 20.616], [4.514, 17.054, 20.616], [2.39, 18.536, 20.616], [4.514, 20.018, 20.616], [2.39, 21.5, 20.616], [4.514, 22.981, 20.616], [2.39, 24.463, 20.616], [4.514, 25.945, 20.616], [2.39, 27.427, 20.616], [4.514, 28.909, 20.616], [2.39, 30.391, 20.616], [4.514, 31.873, 20.616], [2.39, 33.355, 20.616], [4.514, 34.836, 20.616], [2.39, 36.318, 20.616], [4.514, 37.8, 20.616]]}, "structure_relaxed_by_DFT": {"cell_angstrom": [[4.248, 0.0, 0.0], [0.0, 23.71, 0.0], [0.0, 0.0, 26.116]], "elements": ["Mo", "Mo", "Mo", "Mo", "Mo", "Mo", "Mo", "Mo", "Mo", "Mo", "Mo", "Mo", "N", "N", "N", "N", "N", "N", "Mo", "Mo", "Mo", "Mo", "Mo", "Mo", "Mo", "Mo", "Mo", "Mo", "Mo", "Mo", "N", "N", "N", "N", "N", "N", "Mo", "Mo", "Mo", "Mo", "Mo", "Mo", "Mo", "Mo", "Mo", "Mo", "Mo", "Mo", "N", "N", "N", "N", "N", "N", "Mo", "Mo", "Mo", "Mo", "Mo", "Mo", "Mo", "Mo", "Mo", "Mo", "Mo", "Mo", "N", "N", "N", "N", "N", "N", "V", "V", "V", "V", "V", "V", "V", "V", "V", "V", "V", "V", "V", "V", "V", "V", "V", "V", "V", "V", "V", "V", "V", "V", "V", "V", "V", "V", "V", "V", "V", "V", "V", "V", "V", "V", "V", "V", "V", "V", "V", "V", "V", "V", "V", "V", "V", "V", "V", "V", "V", "V", "V", "V", "V", "V", "V", "V", "V", "V", "V", "V", "V", "V"], "positions_angstrom": [[2.125, 7.918, 5.732], [2.125, 15.821, 5.732], [2.125, 0.014, 5.732], [2.125, 4.14, 5.71], [2.125, 12.043, 5.71], [2.125, 19.947, 5.71], [0.0, 1.969, 5.732], [0.0, 9.873, 5.732], [0.0, 17.776, 5.732], [0.001, 5.746, 5.711], [0.001, 13.65, 5.711], [0.001, 21.553, 5.711], [2.124, 2.104, 5.5], [2.124, 10.008, 5.5], [2.124, 17.911, 5.5], [0.001, 23.587, 5.5], [0.001, 7.781, 5.5], [0.001, 15.684, 5.5], [0.0, 3.841, 7.729], [0.0, 11.745, 7.729], [0.0, 19.648, 7.729], [0.0, 0.11, 7.729], [0.0, 8.014, 7.729], [0.0, 15.917, 7.729], [2.124, 6.038, 7.729], [2.124, 13.941, 7.729], [2.124, 21.845, 7.729], [2.124, 1.866, 7.729], [2.124, 9.769, 7.729], [2.124, 17.672, 7.729], [0.0, 5.928, 7.729], [0.0, 13.831, 7.729], [0.0, 21.734, 7.729], [2.124, 3.952, 7.729], [2.124, 11.855, 7.729], [2.124, 19.758, 7.729], [2.136, 7.779, 9.794], [2.096, 15.59, 9.934], [2.126, 23.562, 9.807], [2.107, 4.032, 9.888], [2.141, 12.011, 9.934], [2.14, 19.835, 9.899], [-0.027, 2.196, 9.936], [0.013, 10.006, 9.794], [0.002, 17.934, 9.807], [0.017, 5.774, 9.935], [-0.016, 13.754, 9.886], [0.016, 21.663, 9.898], [2.096, 1.954, 9.882], [2.134, 9.919, 9.843], [2.125, 17.713, 9.818], [0.001, 0.074, 9.819], [0.01, 7.867, 9.843], [-0.029, 15.832, 9.885], [-0.168, 3.905, 12.113], [0.04, 11.786, 11.938], [0.029, 19.557, 11.954], [0.004, 0.02, 11.943], [0.029, 8.108, 11.947], [-0.034, 16.059, 12.055], [2.162, 6.003, 11.94], [1.953, 13.88, 12.112], [2.154, 21.944, 11.954], [2.089, 1.738, 12.05], [2.153, 9.678, 11.947], [2.128, 17.77, 11.943], [0.058, 6.01, 12.03], [-0.192, 13.957, 12.856], [0.035, 21.647, 12.027], [1.933, 3.835, 12.856], [2.184, 11.777, 12.029], [2.158, 19.854, 12.027], [6.621, 16.799, 14.212], [4.377, 18.273, 14.132], [6.451, 19.851, 14.013], [4.328, 21.651, 14.013], [6.502, 23.23, 14.132], [4.499, 24.703, 14.212], [6.829, 26.159, 14.358], [4.766, 27.454, 14.497], [6.733, 28.849, 14.35], [4.41, 30.303, 14.005], [6.474, 31.797, 14.067], [4.35, 33.414, 14.067], [6.534, 34.908, 14.004], [4.608, 36.362, 14.349], [6.888, 37.757, 14.496], [4.703, 15.343, 14.359], [2.495, 15.634, 16.4], [4.558, 17.094, 16.316], [2.356, 18.56, 16.269], [4.436, 20.02, 16.212], [2.312, 21.484, 16.211], [4.48, 22.944, 16.269], [2.435, 24.41, 16.315], [4.62, 25.87, 16.401], [2.512, 27.449, 16.424], [4.579, 29.015, 16.353], [2.383, 30.477, 16.278], [4.45, 31.893, 16.21], [2.327, 33.322, 16.21], [4.507, 34.737, 16.277], [2.454, 36.2, 16.353], [4.634, 37.765, 16.424], [6.654, 17.048, 18.38], [4.53, 18.53, 18.38], [6.654, 20.012, 18.38], [4.53, 21.494, 18.38], [6.654, 22.976, 18.38], [4.53, 24.458, 18.38], [6.654, 25.94, 18.38], [4.53, 27.421, 18.38], [6.654, 28.903, 18.38], [4.53, 30.385, 18.38], [6.654, 31.867, 18.38], [4.53, 33.349, 18.38], [6.654, 34.831, 18.38], [4.53, 36.313, 18.38], [6.654, 37.795, 18.38], [4.53, 15.566, 18.38], [2.407, 15.566, 20.484], [4.531, 17.048, 20.484], [2.407, 18.53, 20.484], [4.531, 20.012, 20.484], [2.407, 21.494, 20.484], [4.531, 22.976, 20.484], [2.407, 24.458, 20.484], [4.531, 25.94, 20.484], [2.407, 27.421, 20.484], [4.531, 28.903, 20.484], [2.407, 30.385, 20.484], [4.531, 31.867, 20.484], [2.407, 33.349, 20.484], [4.531, 34.831, 20.484], [2.407, 36.313, 20.484], [4.531, 37.795, 20.484]]}, "notes_on_the_results": {"warnings": ["The ceramic's highest atom, from which the height is taken, is one N that stands 0.73 Å higher than the top of the bare face. It needn't have risen alone.", "The ceramic itself would cleave for less than the work of adhesion, at 4.77 J/m².", "By PET-MAD's energies of known phases, these two would react, by 0.45 eV an atom. This is their contact before any new phase has grown."]}, "run_times": ["search of a film's placings with PET-MAD (136 atoms): 108 s on 16 vCPUs (AMD EPYC).", "r²SCAN+rVV10 relaxation of a slab, 5 runs (64 to 136 atoms): 46 to 513 s each on 16 vCPUs (AMD EPYC)."]}